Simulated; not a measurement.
{"material": "amorphous La₁O₁.₂₉N₀.₁₄ on AlGaAs₂", "family": "amorphous insulators on silicon, germanium and other cubic channels", "design": {"channel": "AlGaAs2", "host": "La", "guest": null, "share": 0.4, "nitrogen": 0.1}, "what": "one periodic stack of amorphous La₁O₁.₂₉N₀.₁₄ and AlGaAs₂(001), with two interfaces", "formula": "Al24Ga24La48As40N8O72", "method": "A stack is periodic, with two abrupt interfaces on AlGaAs₂(001), and has no native oxide, interlayer, hydrogen or fixed charge. Both of the channel's faces end in Al and Ga. The insulator has just enough extra anions to take the electrons of the faces' cut bonds. The channel is an unstrained, ordered cell of eight atoms, and not a random alloy. The insulator was melted and quenched between the faces by the learned potential PET-MAD, with every mass set to 25 u, under restraints that keep the channel whole, its back bonds free of anions, the anions apart and the film unpolarised. Then r²SCAN relaxed it for up to about eight steps at one k-point, with the channel's inner planes held, and lined up the two sides by the potentials at their atoms. The insulator's edges are medians over 6 cells of the glass alone, which PET-MAD quenched and r²SCAN relaxed. They are from PBE0 with 1/ε∞ of exact exchange, in one snapshot of PET-MAD's zero-point and 300 K vibrations. The channel's edges are HSE06's at r²SCAN's lattice, with the valence edge raised as spin–orbit coupling raises r²SCAN's. The code is our DFT code, but for the channel's lattice and spin–orbit shift and the glass's ε∞, which are VASP's.", "check_against_measurements": {"summary": "This method failed its check, against internal photoemission from one group on 12 channels and photoemission from seven groups on silicon. Between channels, a change in the insulator's conduction edge over the channel's valence edge was 0.68 eV off (root mean square), where 0.5 was allowed and predicting no change gives 0.70. A change of insulator was 0.69 eV off for electrons, against 0.64, and 0.87 for holes, against 0.92. Without silica, both were about twice as far off as predicting no change. Against internal photoemission, the conduction edges of insulators other than silica lay 0.5 eV too low on silicon, on average, and 0.5 eV too high on germanium. Barriers for holes were 0.7 eV too high on average, and Al₂O₃'s and HfO₂'s on silicon 0.9 to 2.3 eV too high. Nine of the alloy channels weren't compared, SiGe among them. The channel's gap, which the barrier for electrons subtracts, is unchecked, as are the density, the permittivity and the bonds.", "properties": {}}, "caveats": ["The potential feels no long-range field, and it sets where the ions near the interface end up, and so the interface's dipole. Melting eight pairs again in r²SCAN moved their mean barriers by up to 0.7 eV, and the standard errors leave that out.", "A stack has a gap if r²SCAN gives it over 0.3 eV at its one k-point. The others are averaged in, and the mean is unsound if they are the majority.", "By our own rule, a cell is partly crystallised if its cations' strongest Bragg peak is over half a perfect crystal's. Glassy ones have 0.15 to 0.4 of it, and some lie between.", "The hybrid's gaps of these glasses can miss those of real films by about 2 eV either way. Silica's is 9.9 eV against a measured 8.9 (Afanas'ev and Stesmans, 2000)."], "this_stack": {"electron_barrier_ev": 0.84, "hole_barrier_ev": 1.342, "r2scan_gap_at_one_k_point_ev": 1.838}, "mean_of_all_stacks": {"electron_barrier_ev": 1.019, "hole_barrier_ev": 1.164, "percent_with_a_gap": 100.0}, "partly_crystallised": false, "strongest_bragg_peak_of_the_cations": 0.241, "mean_atom_of_the_channel_faces": {"bonds_to_insulator_anions": 2.0, "bonds_to_insulator_cations": 0.0, "bonds_along_the_face": 0.0, "share_with_under_four_bonds": 0.062}, "largest_force_left_ev_angstrom": 0.302, "quench_ps": 13.8, "structure_from_learned_potential": {"lattice_angstrom": [[11.347, 0.0, 0.0], [0.0, 11.347, 0.0], [0.0, 0.0, 34.32]], "sites_fractional": [["Al", 0.0326, 0.0354, 0.4202], ["Ga", 0.2411, 0.2491, 0.4132], ["Al", 0.981, 0.4829, 0.4188], ["Ga", 0.2707, 0.7664, 0.409], ["Al", 0.4815, 0.9834, 0.4193], ["Ga", 0.7711, 0.259, 0.4112], ["Al", 0.5643, 0.5191, 0.4158], ["Ga", 0.734, 0.7539, 0.4152], ["As", 0.122, 0.3825, 0.3738], ["As", 0.3827, 0.1302, 0.3764], ["As", 0.1283, 0.8879, 0.3741], ["As", 0.3851, 0.6127, 0.3763], ["As", 0.6318, 0.3716, 0.3703], ["As", 0.8838, 0.1175, 0.3743], ["As", 0.6205, 0.885, 0.3722], ["As", 0.8825, 0.6374, 0.3775], ["Al", 0.0021, 0.2525, 0.3315], ["Ga", 0.2551, 0.0061, 0.3316], ["Al", 0.0039, 0.7569, 0.3327], ["Ga", 0.252, 0.5032, 0.3321], ["Al", 0.4999, 0.2509, 0.3309], ["Ga", 0.7502, 0.0003, 0.3308], ["Al", 0.5005, 0.7483, 0.3321], ["Ga", 0.7586, 0.5076, 0.3318], ["As", 0.1246, 0.125, 0.2893], ["As", 0.3754, 0.375, 0.2893], ["As", 0.1246, 0.625, 0.2893], ["As", 0.3754, 0.875, 0.2893], ["As", 0.6246, 0.125, 0.2893], ["As", 0.8754, 0.375, 0.2893], ["As", 0.6246, 0.625, 0.2893], ["As", 0.8754, 0.875, 0.2893], ["Al", 0.0, 0.0, 0.248], ["Ga", 0.25, 0.25, 0.248], ["Al", 0.0, 0.5, 0.248], ["Ga", 0.25, 0.75, 0.248], ["Al", 0.5, 0.0, 0.248], ["Ga", 0.75, 0.25, 0.248], ["Al", 0.5, 0.5, 0.248], ["Ga", 0.75, 0.75, 0.248], ["As", 0.1246, 0.375, 0.2066], ["As", 0.3754, 0.125, 0.2066], ["As", 0.1246, 0.875, 0.2066], ["As", 0.3754, 0.625, 0.2066], ["As", 0.6246, 0.375, 0.2066], ["As", 0.8754, 0.125, 0.2066], ["As", 0.6246, 0.875, 0.2066], ["As", 0.8754, 0.625, 0.2066], ["Al", 0.0, 0.25, 0.1653], ["Ga", 0.25, 0.0, 0.1653], ["Al", 0.0, 0.75, 0.1653], ["Ga", 0.25, 0.5, 0.1653], ["Al", 0.5, 0.25, 0.1653], ["Ga", 0.75, 0.0, 0.1653], ["Al", 0.5, 0.75, 0.1653], ["Ga", 0.75, 0.5, 0.1653], ["As", 0.1246, 0.125, 0.124], ["As", 0.3754, 0.375, 0.124], ["As", 0.1246, 0.625, 0.124], ["As", 0.3754, 0.875, 0.124], ["As", 0.6246, 0.125, 0.124], ["As", 0.8754, 0.375, 0.124], ["As", 0.6246, 0.625, 0.124], ["As", 0.8754, 0.875, 0.124], ["Al", 0.0038, 0.9967, 0.0822], ["Ga", 0.2516, 0.2489, 0.0826], ["Al", 0.997, 0.4994, 0.0828], ["Ga", 0.2509, 0.7525, 0.0818], ["Al", 0.5006, 0.0025, 0.0808], ["Ga", 0.747, 0.2495, 0.0814], ["Al", 0.4969, 0.5023, 0.0819], ["Ga", 0.7538, 0.7437, 0.0829], ["As", 0.1214, 0.3741, 0.0426], ["As", 0.3743, 0.13, 0.0377], ["As", 0.1279, 0.8742, 0.0385], ["As", 0.3744, 0.6304, 0.0391], ["As", 0.6152, 0.3759, 0.0389], ["As", 0.877, 0.1171, 0.0392], ["As", 0.6308, 0.8686, 0.0417], ["As", 0.8708, 0.6136, 0.0392], ["Al", 0.0211, 0.2325, 0.0009], ["Ga", 0.2324, 0.0231, 0.9952], ["Al", 0.0091, 0.7302, 0.0001], ["Ga", 0.2262, 0.5163, 0.0023], ["Al", 0.455, 0.2937, 0.9963], ["Ga", 0.7935, 0.9435, 0.0023], ["Al", 0.5242, 0.7354, 0.9976], ["Ga", 0.7123, 0.5216, 0.9958], ["La", 0.9596, 0.2482, 0.8569], ["La", 0.6238, 0.742, 0.7525], ["O", 0.8405, 0.3465, 0.6372], ["O", 0.7606, 0.2251, 0.4656], ["O", 0.0936, 0.2297, 0.7274], ["O", 0.5034, 0.3721, 0.5509], ["O", 0.5988, 0.8857, 0.8023], ["O", 0.5948, 0.4068, 0.8053], ["O", 0.8246, 0.1575, 0.8957], ["O", 0.3281, 0.1856, 0.6231], ["La", 0.2414, 0.9932, 0.8609], ["La", 0.7203, 0.0069, 0.8414], ["O", 0.7152, 0.9965, 0.5431], ["La", 0.242, 0.2436, 0.9242], ["O", 0.9889, 0.9821, 0.4659], ["O", 0.8761, 0.6207, 0.8906], ["La", 0.7451, 0.5441, 0.8361], ["O", 0.0982, 0.1222, 0.887], ["O", 0.7382, 0.8097, 0.4666], ["O", 0.868, 0.3938, 0.8213], ["O", 0.1551, 0.7777, 0.5357], ["La", 0.1826, 0.5883, 0.6662], ["O", 0.788, 0.7428, 0.7027], ["N", 0.5056, 0.8929, 0.6196], ["O", 0.6998, 0.607, 0.6232], ["O", 0.612, 0.6277, 0.8824], ["O", 0.5474, 0.8956, 0.7137], ["La", 0.8099, 0.5313, 0.6842], ["O", 0.8583, 0.8681, 0.6148], ["O", 0.5311, 0.2274, 0.9573], ["O", 0.1891, 0.7312, 0.4542], ["La", 0.163, 0.5994, 0.5016], ["O", 0.8568, 0.3944, 0.4231], ["O", 0.9869, 0.217, 0.5577], ["O", 0.9722, 0.5957, 0.6248], ["N", 0.4478, 0.6582, 0.7851], ["O", 0.9486, 0.2943, 0.9614], ["La", 0.3235, 0.7699, 0.5777], ["O", 0.8692, 0.1323, 0.8087], ["N", 0.0112, 0.0957, 0.6371], ["La", 0.4484, 0.4764, 0.7583], ["La", 0.9051, 0.2038, 0.6896], ["O", 0.811, 0.6986, 0.7984], ["O", 0.3798, 0.1275, 0.8863], ["O", 0.4575, 0.8171, 0.9609], ["O", 0.3409, 0.7161, 0.6934], ["La", 0.7695, 0.0088, 0.4778], ["O", 0.3769, 0.6202, 0.5081], ["O", 0.7523, 0.0704, 0.6596], ["La", 0.5785, 0.2013, 0.6678], ["O", 0.1218, 0.1384, 0.9791], ["O", 0.4214, 0.1452, 0.709], ["O", 0.6046, 0.5587, 0.7146], ["La", 0.5273, 0.0296, 0.5659], ["O", 0.162, 0.3869, 0.6378], ["La", 0.2521, 0.2612, 0.6876], ["La", 0.6668, 0.3906, 0.5916], ["O", 0.2639, 0.9422, 0.7363], ["La", 0.9656, 0.4906, 0.9368], ["La", 0.4805, 0.7622, 0.8458], ["La", 0.0191, 0.9044, 0.6571], ["O", 0.1891, 0.4048, 0.5415], ["O", 0.2083, 0.0912, 0.5259], ["La", 0.9695, 0.9932, 0.9238], ["O", 0.5644, 0.9942, 0.4618], ["O", 0.3378, 0.8731, 0.8168], ["N", 0.3359, 0.5919, 0.6151], ["La", 0.995, 0.7502, 0.8493], ["La", 0.999, 0.3913, 0.5951], ["N", 0.2826, 0.9844, 0.9446], ["La", 0.1133, 0.2489, 0.4996], ["La", 0.4494, 0.0166, 0.7692], ["O", 0.2738, 0.3244, 0.4605], ["O", 0.3718, 0.3806, 0.8889], ["O", 0.3043, 0.403, 0.8049], ["La", 0.7876, 0.4193, 0.4857], ["O", 0.7575, 0.4369, 0.95], ["O", 0.3756, 0.8761, 0.436], ["La", 0.5186, 0.7842, 0.4808], ["La", 0.2537, 0.7482, 0.7637], ["O", 0.3467, 0.396, 0.9769], ["O", 0.262, 0.4499, 0.716], ["La", 0.0812, 0.4635, 0.7574], ["La", 0.9378, 0.7829, 0.7493], ["La", 0.4297, 0.2602, 0.8348], ["O", 0.1017, 0.3933, 0.8946], ["O", 0.5921, 0.9022, 0.8887], ["La", 0.419, 0.4262, 0.4947], ["O", 0.7063, 0.2525, 0.7143], ["N", 0.0749, 0.6491, 0.7249], ["La", 0.3374, 0.3923, 0.5948], ["O", 0.7441, 0.0041, 0.9555], ["O", 0.2083, 0.9025, 0.6245], ["La", 0.4885, 0.0141, 0.9379], ["O", 0.5912, 0.4512, 0.4616], ["O", 0.0673, 0.8763, 0.7983], ["N", 0.6179, 0.6336, 0.9717], ["O", 0.1112, 0.8451, 0.8959], ["La", 0.6869, 0.8822, 0.6589], ["O", 0.6045, 0.6597, 0.4281], ["O", 0.0062, 0.4944, 0.4694], ["O", 0.6436, 0.1849, 0.5974], ["La", 0.2372, 0.5112, 0.8562], ["La", 0.1721, 0.0945, 0.5934], ["La", 0.1118, 0.0544, 0.7647], ["La", 0.7378, 0.2759, 0.779], ["La", 0.3675, 0.916, 0.6738], ["O", 0.1182, 0.6126, 0.8119], ["La", 0.1924, 0.9191, 0.4878], ["O", 0.5874, 0.1416, 0.8073], ["O", 0.8286, 0.4842, 0.5525], ["La", 0.4939, 0.5174, 0.9247], ["La", 0.5024, 0.6095, 0.6549], ["La", 0.8354, 0.0912, 0.5934], ["O", 0.1378, 0.1381, 0.4363], ["La", 0.8455, 0.6815, 0.585], ["O", 0.9778, 0.9743, 0.7188], ["O", 0.8583, 0.8868, 0.8804], ["N", 0.1118, 0.6206, 0.974], ["O", 0.4189, 0.8848, 0.5304], ["La", 0.2566, 0.7755, 0.9434], ["O", 0.9055, 0.411, 0.7262], ["O", 0.5197, 0.3993, 0.6407], ["O", 0.2905, 0.1185, 0.8053], ["La", 0.7247, 0.7648, 0.9208], ["O", 0.9087, 0.8343, 0.976], ["O", 0.3521, 0.6472, 0.8969], ["La", 0.7482, 0.2289, 0.9544]]}, "structure_after_r2scan": {"lattice_angstrom": [[11.347, 0.0, 0.0], [0.0, 11.347, 0.0], [0.0, 0.0, 34.32]], "sites_fractional": [["Al", 0.0295, 0.0281, 0.4179], ["Ga", 0.2374, 0.2435, 0.4127], ["Al", 0.9824, 0.4698, 0.419], ["Ga", 0.2683, 0.7572, 0.4074], ["Al", 0.478, 0.9738, 0.4186], ["Ga", 0.7693, 0.2522, 0.4098], ["Al", 0.5806, 0.5083, 0.4163], ["Ga", 0.7325, 0.7462, 0.4146], ["As", 0.1231, 0.3788, 0.3728], ["As", 0.3803, 0.1251, 0.3764], ["As", 0.1281, 0.8823, 0.3729], ["As", 0.3862, 0.6062, 0.3756], ["As", 0.6328, 0.3645, 0.3689], ["As", 0.8834, 0.1138, 0.3722], ["As", 0.6213, 0.8812, 0.3717], ["As", 0.8828, 0.63, 0.3784], ["Al", 0.001, 0.2506, 0.3313], ["Ga", 0.2534, 0.0036, 0.3315], ["Al", 0.0013, 0.7529, 0.3328], ["Ga", 0.2519, 0.5027, 0.3318], ["Al", 0.4964, 0.2469, 0.3308], ["Ga", 0.7487, 0.9987, 0.3305], ["Al", 0.4987, 0.7453, 0.3326], ["Ga", 0.7582, 0.5055, 0.332], ["As", 0.1246, 0.125, 0.2893], ["As", 0.3754, 0.375, 0.2893], ["As", 0.1246, 0.625, 0.2893], ["As", 0.3754, 0.875, 0.2893], ["As", 0.6246, 0.125, 0.2893], ["As", 0.8754, 0.375, 0.2893], ["As", 0.6246, 0.625, 0.2893], ["As", 0.8754, 0.875, 0.2893], ["Al", 0.0, 0.0, 0.248], ["Ga", 0.25, 0.25, 0.248], ["Al", 0.0, 0.5, 0.248], ["Ga", 0.25, 0.75, 0.248], ["Al", 0.5, 0.0, 0.248], ["Ga", 0.75, 0.25, 0.248], ["Al", 0.5, 0.5, 0.248], ["Ga", 0.75, 0.75, 0.248], ["As", 0.1246, 0.375, 0.2066], ["As", 0.3754, 0.125, 0.2066], ["As", 0.1246, 0.875, 0.2066], ["As", 0.3754, 0.625, 0.2066], ["As", 0.6246, 0.375, 0.2066], ["As", 0.8754, 0.125, 0.2066], ["As", 0.6246, 0.875, 0.2066], ["As", 0.8754, 0.625, 0.2066], ["Al", 0.0, 0.25, 0.1653], ["Ga", 0.25, 0.0, 0.1653], ["Al", 0.0, 0.75, 0.1653], ["Ga", 0.25, 0.5, 0.1653], ["Al", 0.5, 0.25, 0.1653], ["Ga", 0.75, 0.0, 0.1653], ["Al", 0.5, 0.75, 0.1653], ["Ga", 0.75, 0.5, 0.1653], ["As", 0.1246, 0.125, 0.124], ["As", 0.3754, 0.375, 0.124], ["As", 0.1246, 0.625, 0.124], ["As", 0.3754, 0.875, 0.124], ["As", 0.6246, 0.125, 0.124], ["As", 0.8754, 0.375, 0.124], ["As", 0.6246, 0.625, 0.124], ["As", 0.8754, 0.875, 0.124], ["Al", 0.0035, 0.9976, 0.0818], ["Ga", 0.2497, 0.2496, 0.0824], ["Al", 0.9964, 0.4996, 0.0824], ["Ga", 0.2507, 0.7529, 0.0818], ["Al", 0.5008, 0.0032, 0.081], ["Ga", 0.7457, 0.2508, 0.0812], ["Al", 0.4967, 0.5031, 0.0819], ["Ga", 0.7538, 0.7444, 0.0835], ["As", 0.1186, 0.3731, 0.0415], ["As", 0.3751, 0.132, 0.0379], ["As", 0.129, 0.8767, 0.0383], ["As", 0.3757, 0.6321, 0.0391], ["As", 0.6163, 0.3794, 0.0387], ["As", 0.8768, 0.12, 0.0391], ["As", 0.6323, 0.8705, 0.0431], ["As", 0.8707, 0.6167, 0.0394], ["Al", 0.0182, 0.2312, 0.9988], ["Ga", 0.2361, 0.0248, 0.9949], ["Al", 0.0087, 0.7334, 0.0005], ["Ga", 0.2258, 0.5179, 0.0028], ["Al", 0.4549, 0.2974, 0.9971], ["Ga", 0.7891, 0.9513, 0.0019], ["Al", 0.528, 0.7399, 0.9984], ["Ga", 0.7147, 0.5267, 0.9959], ["La", 0.9523, 0.2516, 0.8598], ["La", 0.6301, 0.7447, 0.7525], ["O", 0.8426, 0.3327, 0.6343], ["O", 0.755, 0.2042, 0.4618], ["O", 0.0904, 0.2321, 0.7276], ["O", 0.504, 0.3675, 0.5518], ["O", 0.606, 0.8908, 0.8021], ["O", 0.6127, 0.4111, 0.8059], ["O", 0.7789, 0.1929, 0.889], ["O", 0.3368, 0.1892, 0.6256], ["La", 0.2533, 0.0007, 0.8606], ["La", 0.7253, 0.0176, 0.8429], ["O", 0.715, 0.9907, 0.5415], ["La", 0.25, 0.254, 0.9249], ["O", 0.9842, 0.9679, 0.4622], ["O", 0.8882, 0.6217, 0.8903], ["La", 0.7593, 0.5431, 0.8358], ["O", 0.0987, 0.1238, 0.8853], ["O", 0.7308, 0.7954, 0.4662], ["O", 0.8994, 0.4024, 0.8156], ["O", 0.1602, 0.756, 0.5338], ["La", 0.1818, 0.5831, 0.6681], ["O", 0.7914, 0.7512, 0.7026], ["N", 0.4983, 0.9023, 0.6184], ["O", 0.6977, 0.6158, 0.6249], ["O", 0.6257, 0.6304, 0.8818], ["O", 0.5487, 0.8853, 0.7106], ["La", 0.8378, 0.5446, 0.6836], ["O", 0.8584, 0.8648, 0.6098], ["O", 0.5272, 0.2305, 0.9578], ["O", 0.1856, 0.7172, 0.4518], ["La", 0.1789, 0.5792, 0.499], ["O", 0.859, 0.3823, 0.4232], ["O", 0.9387, 0.2486, 0.5419], ["O", 0.9701, 0.5838, 0.624], ["N", 0.4515, 0.661, 0.7865], ["O", 0.9495, 0.2872, 0.9574], ["La", 0.3213, 0.7691, 0.5809], ["O", 0.878, 0.1369, 0.8098], ["N", 0.0193, 0.0991, 0.6297], ["La", 0.4541, 0.4793, 0.7602], ["La", 0.8995, 0.2002, 0.6872], ["O", 0.8193, 0.7017, 0.7985], ["O", 0.3881, 0.1326, 0.8881], ["O", 0.4581, 0.8259, 0.9637], ["O", 0.3268, 0.7162, 0.6967], ["La", 0.7641, 0.9953, 0.4762], ["O", 0.3874, 0.5887, 0.498], ["O", 0.7583, 0.0579, 0.6546], ["La", 0.5748, 0.1844, 0.6652], ["O", 0.1207, 0.1355, 0.9789], ["O", 0.4191, 0.1328, 0.7073], ["O", 0.6037, 0.5625, 0.7171], ["La", 0.5274, 0.0213, 0.5627], ["O", 0.1636, 0.3866, 0.6388], ["La", 0.2546, 0.2648, 0.6889], ["La", 0.6677, 0.3892, 0.5932], ["O", 0.2661, 0.9419, 0.739], ["La", 0.9692, 0.4924, 0.9376], ["La", 0.4925, 0.7649, 0.8464], ["La", 0.0091, 0.9099, 0.6536], ["O", 0.1814, 0.3837, 0.5449], ["O", 0.1886, 0.0731, 0.527], ["La", 0.0149, 0.9831, 0.9278], ["O", 0.5582, 0.9857, 0.4614], ["O", 0.3412, 0.871, 0.8188], ["N", 0.3411, 0.5908, 0.615], ["La", 0.9997, 0.7568, 0.8485], ["La", 0.0009, 0.3871, 0.5934], ["N", 0.2706, 0.9836, 0.9429], ["La", 0.1103, 0.2405, 0.499], ["La", 0.458, 0.0215, 0.7692], ["O", 0.2759, 0.3152, 0.4601], ["O", 0.3806, 0.3869, 0.8904], ["O", 0.3205, 0.4033, 0.8084], ["La", 0.8136, 0.3837, 0.491], ["O", 0.7597, 0.4421, 0.9505], ["O", 0.3713, 0.8669, 0.4338], ["La", 0.5102, 0.7658, 0.4789], ["La", 0.2623, 0.7487, 0.768], ["O", 0.3449, 0.396, 0.9777], ["O", 0.2665, 0.4516, 0.7166], ["La", 0.0561, 0.4485, 0.7588], ["La", 0.9441, 0.7804, 0.7478], ["La", 0.4462, 0.2636, 0.837], ["O", 0.1106, 0.3972, 0.896], ["O", 0.5973, 0.9068, 0.8896], ["La", 0.4422, 0.396, 0.4909], ["O", 0.703, 0.2189, 0.7145], ["N", 0.0251, 0.6125, 0.718], ["La", 0.3396, 0.3904, 0.5952], ["O", 0.7221, 0.0084, 0.957], ["O", 0.2042, 0.8953, 0.6261], ["La", 0.4943, 0.0175, 0.9388], ["O", 0.6156, 0.4433, 0.4612], ["O", 0.0689, 0.8771, 0.7969], ["N", 0.6229, 0.6418, 0.9718], ["O", 0.1249, 0.8391, 0.8952], ["La", 0.6843, 0.8713, 0.6543], ["O", 0.5989, 0.655, 0.4229], ["O", 0.017, 0.4687, 0.4695], ["O", 0.6424, 0.1819, 0.5947], ["La", 0.2444, 0.5145, 0.856], ["La", 0.1943, 0.0834, 0.5951], ["La", 0.1132, 0.0557, 0.7649], ["La", 0.7479, 0.2781, 0.776], ["La", 0.3644, 0.9133, 0.677], ["O", 0.1273, 0.6193, 0.8098], ["La", 0.1789, 0.9013, 0.4875], ["O", 0.5943, 0.146, 0.8061], ["O", 0.8217, 0.4861, 0.5531], ["La", 0.508, 0.5202, 0.9243], ["La", 0.505, 0.5982, 0.6578], ["La", 0.8321, 0.0944, 0.5889], ["O", 0.1298, 0.1348, 0.4341], ["La", 0.8448, 0.6752, 0.5828], ["O", 0.987, 0.9735, 0.7173], ["O", 0.8737, 0.8986, 0.8835], ["N", 0.1123, 0.6242, 0.9751], ["O", 0.419, 0.8649, 0.5298], ["La", 0.2654, 0.7702, 0.9444], ["O", 0.8857, 0.3902, 0.7262], ["O", 0.5213, 0.3937, 0.6424], ["O", 0.3081, 0.1218, 0.8059], ["La", 0.7364, 0.7756, 0.9214], ["O", 0.9068, 0.8382, 0.9761], ["O", 0.3632, 0.6489, 0.8973], ["La", 0.7433, 0.2318, 0.9529]]}, "definitions": "The barrier for holes is the channel's valence edge less the insulator's, and that for electrons is the insulator's conduction edge less the channel's. By our own rule, the glass's valence edge passes over one filled level for every 20 anions, which in oxides usually puts it 0.2 to 0.7 eV under the highest, and with nitrogen can put it further. Its conduction edge passes over up to as many empty levels that are spread over fewer than ten atoms.", "run_times": ["r²SCAN and HSE06 on the channel's crystal in our DFT code (8 atoms): 41 s on 16 vCPUs (AMD EPYC).", "melt, quench and vibrations of the glass with PET-MAD, 6 runs (90 atoms): 1,530 to 3,086 s each on 4 vCPUs (AMD EPYC).", "r²SCAN relaxation of the glass in our DFT code, 6 runs (90 atoms): 169 to 448 s each on 16 vCPUs (AMD EPYC, Intel Xeon).", "levels of the glass in our DFT code, once with HSE06 and twice with dielectric-dependent PBE0, 6 runs (90 atoms): 265 to 980 s each on 16 vCPUs (AMD EPYC, Intel Xeon).", "melt and quench of the insulator on the channel with PET-MAD, 10 runs (216 atoms): 424 to 1,223 s each on 16 vCPUs (AMD EPYC, Intel Xeon).", "r²SCAN relaxation of the stack in our DFT code, 10 runs (216 atoms): 259 to 570 s each on 16 vCPUs (AMD EPYC, Intel Xeon)."]}